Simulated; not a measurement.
{"formula": "ZnSO4", "space_group": "Cmcm", "property": "relaxed structure and formation energy", "method": {"name": "r²SCAN", "program": "dft", "known_error": "On oxides and halides in our tests, it missed measured formation enthalpies by 0.07 eV per atom and volumes by 1% on average. Its competing phases and elements may have used any of our builds. Put on one zero, their energies agreed within 0.13 meV per atom in nine of ten, but about one magnetic run in fifty ended in another state."}, "notes": ["A learned potential took the relaxation's first steps, and DFT finished it. No distortion of lower symmetry was looked for, except any that an order of spins or orbitals brings, so the crystal may be unstable against one.", "The hull is built from a list of measured and predicted phases of these elements, in the same method. Most of those were relaxed by a learned potential and then loosely by DFT, which in a few left the potential's cell as it was.", "A label such as O1 counts that element's sites, in the structure's order.", "The formation energy is relative to hcp Zn, orthorhombic S₈ and O₂ molecules.", "The gap in r²SCAN is typically 20 to 30% too narrow, by our tests."], "structure": {"cell": {"a": 5.22, "b": 7.867, "c": 6.483}, "sites": [["Zn", "4a", 0, 0, 0], ["S", "4c", 0, 0.3501, 0.25], ["O", "8f", 0, 0.2488, 0.0612], ["O", "8g", 0.2328, 0.4621, 0.25]], "relaxed_in": "r²SCAN", "before_relaxation": {"source": "a calculated one from the Alexandria database", "space_group": "Cmcm", "cell": {"a": 5.265, "b": 8.003, "c": 6.648}, "sites": [["Zn", "4a", 0, 0, 0], ["S", "4c", 0, 0.3471, 0.25], ["O", "8f", 0, 0.247, 0.0645], ["O", "8g", 0.2326, 0.4581, 0.25]]}}, "values": {"formation_energy_eV_per_atom": -1.568, "energy_above_hull_meV_per_atom": 0, "cohesive_energy_eV_per_atom": 4.2, "band_gap_eV": 4.54, "gap_is_direct": false, "least_direct_gap_eV": 4.96, "density_g_per_cm3": 4.03, "volume_Å3_per_atom": 11.09, "magnetic_order": "none", "dimensions_of_bonding": 3, "is_polar": false, "nearest_neighbours_Å": {"S–O": 1.46, "Zn–O": 2.0}, "neighbours": {"Zn": "6 O (2 at 2.00 and 4 at 2.16 Å) [ZnO₆ octahedron, angles 80 to 100°]", "S": "4 O (2 at 1.46 and 2 at 1.50 Å)", "O1": "1 S at 1.46 Å and 1 Zn at 2.00 Å (S–O–Zn 135°)", "O2": "1 S at 1.50 Å and 2 Zn at 2.16 Å"}, "shortest_distances_of_other_pairs_Å": {"Zn–Zn": 3.24}, "lowest_mixture_of_other_formulas": [{"formula": "Zn3O(SO4)2", "space_group": "P2_1/m", "share_of_atoms": 0.583, "formation_energy_eV_per_atom": -1.571, "structure_is_from": "the Materials Project"}, {"formula": "ZnS2O7", "space_group": "P-1", "share_of_atoms": 0.417, "formation_energy_eV_per_atom": -1.439, "structure_is_by_analogy": true}], "energy_above_that_mixture_meV_per_atom": -52}, "measured": ["Measured on ZnSO4 (Pnma): cohesive energy 2389 kJ/mol (atomisation enthalpy at 298 K).", "Measured on ZnSO4 (Pnma): cohesive energy 2389 kJ/mol (enthalpy of atomisation at 298.15 K).", "Measured on ZnSO4 (Pnma): cohesive energy 4.1267 eV per atom (enthalpy of atomisation at 298.15 K).", "Measured on ZnSO4 (orthorhombic, Pnma): density 3.8 g/cm³ (298 K).", "Measured on ZnSO4 (Pnma): density 3.8 g/cm³.", "Measured on ZnSO4 (zinkosite, Pnma): density 3.883 g/cm³ (298 K).", "Measured on ZnSO4 (Pnma): formation enthalpy -983 kJ/mol (powder, standard thermochemical table).", "Measured on ZnSO4 (phase not stated): formation enthalpy -982.8 kJ/mol, or -1.698 eV/atom (298 K, anhydrous).", "Measured on ZnSO4 (Pnma): volume 11.48 Å³/atom (diffraction).", "Measured on ZnSO4 (Pnma): volume 11.55 Å³/atom (diffraction)."], "notes_on_the_results": {"notes": ["Through its 6 O, Zn shares edges with 2 Zn, and corners with 6 S. Through its 4 O, S shares corners with 6 Zn.", "Another structure of this formula, a measured one (COD 9009831) in space group Pnma, lies 2 meV per atom above the crystal, which counts as a tie, and its volume is about 3% larger.", "The relaxed crystal is itself among the listed phases, one built by analogy with a form of MgSO₄.", "No moments survive from a start with parallel spins.", "The band gap is indirect, from the zone-boundary point k = (0, 1, 0) to Γ. The least direct gap lies at Γ. Here k is in the reciprocal axes of the conventional cell."]}, "run_times": {"relaxation_and_ground_state": ["The learned potential PET-MAD, first guess at the structure, which DFT may not use (12 atoms): 15 s on 4 vCPUs (AMD EPYC).", "r²SCAN single point, 2 runs (12 atoms): 10 s (72 k-points, spin-polarised) and 12 s (320 k-points) on 4 vCPUs (AMD EPYC).", "r²SCAN relaxation (12 atoms, 72 k-points, 6 steps): 9 s on 4 vCPUs (AMD EPYC).", "r²SCAN single point with band energies, 2 runs (12 atoms, 72 k-points): 7 s (bands at 8 k-points) and 12 s (bands at 78 k-points) on 4 vCPUs (AMD EPYC).", "Together these used 4.3 vCPU-minutes."]}}